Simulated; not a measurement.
{"property": "XPS core-level shifts at a defect", "host": "diamond", "formula": "C", "space_group": "Fd-3m", "defect": "Na on a site of C", "symbol": "Na_C(-3)", "charge": -3, "series": ["Core-level shifts of the host's atoms around a guest on a site of C in diamond"], "method": "Every value is calculated by DFT, and not measured, in the plane-wave PAW program VASP 6.6.1. The cell has 216 sites, on a lattice from r²SCAN in our DFT code, with one mean-value k-point, a cutoff of 410 eV, a finer grid for the density than usual and the PAW files C and Na_pv. The start is the lowest state of this charge in an earlier search of many sites, shapes and spins, in r²SCAN and HSE06. Its relaxation is in the meta-GGA r²SCAN, as a closed shell. That state's bonds, charges and core levels are used to choose at most three atoms, within 5.5 Å of the defect. On that structure, r²SCAN, the screened hybrid HSE06 and the GGA PBEsol give each one's binding energy as the difference of two total energies (ΔSCF), without and with a whole core hole. Its electron leaves the cell, the valence electrons relax, and the atoms and the other core electrons are held. The hole has no spin, and there is no spin–orbit coupling. Such an energy holds a constant of the PAW file, so only its shift is given, from a reference in the same supercell. Our own code aligns each cell with the perfect one by its far atoms' core levels, and takes out the potential of a charged defect's images, as Kumagai and Oba's point charges (Phys. Rev. B 89, 195205) in the crystal's calculated static permittivity. The warm-ups start from neutral atoms' density, which in a charged cell draws a harmless warning from VASP's mixer (BRMIX).", "definitions": "A positive shift is to a higher binding energy. It's that between two peaks of one sample, with one Fermi level, in the limit of few defects. A defect that moves the Fermi level also moves all the peaks together, which isn't counted. A charged defect's own potential is counted, with no screening by free carriers or by a nearby defect of the other sign. The initial-state part is from the Kohn–Sham core level in the ground state, and the screening part is the rest, which is negative where the electrons screen the hole better than at the reference. The final state is the one that an SCF with a closed shell reached, and there are no satellites, widths or intensities. Few atoms lie beside a dilute defect, so a shift doesn't show that its peak could be seen. A small v is a vacancy.", "lab_check": "This method missed its lab check, whose mark was a mean miss of 25%. On 36 shifts of a host's atom with one or two known bonds changed, r²SCAN's mean miss was 0.63 eV, or 56% of the measured shifts' mean size (59% in HSE06 and 52% in PBEsol). Of the 34 that were measured at 0.3 eV or more, it gave 33 the right sign and 1 almost no shift, but it gave the smaller shift of Si–H in silicon the wrong sign. All are lines of O, C, Si, Ge or As, so no metal's line was checked, and none was measured at a lone defect in a bulk crystal. They are of the same bond at a surface, at an interface or in a film, where its strain, screening and charge differ. Our shift was too large in 13 of the 14 where our defect was charged (mostly O–H), and too small in 15 of the 22 where it was neutral. On 6 shifts between two forms of a guest, mostly in heavily doped or implanted samples, r²SCAN's mean miss was 2.55 eV (89%), with every sign right. Most of that miss is from two shifts in SiO₂ between forms of opposite charge, which it made about 2.5 times too large.", "known_error": "In our tests in r²SCAN, a cell about twice as large moved 35 shifts at 16 charged defects by a mean 0.02 eV (1.5% of their mean size) and at most 0.08, and 12 shifts at 6 neutral ones by a mean 0.04 eV (6%) and at most 0.15, at a deep defect in silicon. A cutoff of 600 eV with harder PAW files for the light elements moved 20 shifts by a mean 0.01 eV (0.7%). Like atoms' core levels in the perfect cells differ by up to 0.04 eV, and mostly by under 0.01, so a shift of under 0.1 eV means little. Searching 47 defects again, with three times the random moves, found a state that was over 0.1 eV lower at 5 of their 154 stable charges (3%), all in oxides.", "notes": ["A list of an atom's neighbours stops at twelve or fourteen, and may skip mere contacts, so more atoms can lie within its range of lengths.", "Na's own line isn't given, as this defect is the reference for Na's other forms in this crystal.", "With one k-point, atoms that should be alike beside a deep defect in silicon can differ in their places and shifts, and the most shifted of them is the one given. This host has shown the same error."], "lines": [{"line": "C 1s", "atom": "C4", "which": "the C whose bonds the defect changes most, or one of several such, which is on or near a site of its own, 1.9 Å from the nearest part of the defect", "neighbours_in_r²SCAN": "3 C at 1.46 Å and 1 Na at 1.89 Å", "against": "the line of C in the perfect crystal", "shift_eV": {"r²SCAN": -6.03, "HSE06": -6.24, "PBEsol": -5.87}, "agreement_between_methods": "The three methods agree on the sign. They span 0.37 eV, or 6% of their mean size.", "parts_in_r²SCAN_eV": {"initial_state": -5.98, "screening": -0.05}, "alignment_and_images_included_in_r²SCAN_eV": -1.81, "reference_sites_in_r²SCAN": [{"neighbours": "4 C at 1.54 Å"}]}], "structure_in_r²SCAN": {"shape": "One Na lies on a 4-fold site of C, with 12 C at 1.89 to 2.55 Å.", "largest_force_eV_per_Å": 0.03, "nearest_and_most_shifted_atoms": {"columns": "atom, x, y and z (Å from the defect's middle), and initial-state shift (eV; C 1s) from its own site in the perfect crystal, or for one of the defect's own atoms from its reference", "rows": ["Na1 0.000 0.000 0.000 –", "C2 -1.090 1.087 -1.101 -5.97", "C3 1.101 1.088 1.091 -5.98", "C4 -1.089 -1.103 1.089 -5.98", "C5 1.095 -1.098 -1.095 -5.92", "C6 0.040 1.795 1.798 -2.48", "C7 -1.798 1.795 -0.040 -2.48", "C8 -1.798 -0.043 1.798 -2.48", "C9 1.808 1.796 0.030 -2.48", "C10 -0.030 1.796 -1.808 -2.48", "C11 1.808 0.027 1.799 -2.48", "C12 -1.799 0.027 -1.808 -2.48", "C13 -0.030 -1.810 1.798 -2.48", "C14 -1.798 -1.811 0.030 -2.48", "C15 1.806 -0.042 -1.806 -2.47", "C16 1.806 -1.809 -0.039 -2.47"]}, "primitive_cell_Å": ["0.0000 1.7799 -1.7799", "-1.7799 -1.7799 0.0000", "0.0000 1.7799 1.7799"], "supercell_matrix": [[-3, 0, 3], [-3, 0, -3], [-3, -6, -3]], "nearest_image_Å": 10.7}, "run_times": ["r²SCAN relaxation in VASP, with core levels and a triplet's single point (216 atoms): 676 s on 16 vCPUs (AMD EPYC).", "r²SCAN relaxation of the perfect cell in VASP, with core levels (216 atoms): 132 s on 16 vCPUs (AMD EPYC).", "r²SCAN single point in VASP, and its Bader charges in critic2 (216 atoms): 308 s on 16 vCPUs (AMD EPYC).", "r²SCAN single points without a core hole and with each, in VASP, from a semilocal warm-up, 2 runs (216 atoms): 195 to 200 s each on 16 vCPUs (AMD EPYC).", "HSE06 single point without a core hole, in VASP, from a semilocal warm-up, 2 runs (216 atoms): 284 to 305 s each on 16 vCPUs (AMD EPYC).", "HSE06 single point with a core hole, in VASP, from a semilocal warm-up, 2 runs (216 atoms): 361 to 645 s each on 16 vCPUs (AMD EPYC, Intel Xeon).", "PBEsol single points without a core hole and with each, in VASP, from a semilocal warm-up, 2 runs (216 atoms): 130 to 132 s each on 16 vCPUs (AMD EPYC).", "PBEsol single point without a core hole, in VASP, from a semilocal warm-up (216 atoms): 38 s on 16 vCPUs (Intel Xeon)."]}